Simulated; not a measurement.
{"guest": "S", "face": "γ-TiAl(110)", "about": "S on the face and between the atoms under it. That bears on whether it gathers at the face of a growing film of TiAl, or is buried in it. The face was cut from the crystal with a = 2.81, c = 4.06 Å, with Al outermost. Its indices are those of the usual four-atom cell, whose a is √2 times that one. In r²SCAN+rVV10 a thinner clean slab has a lower magnetic state, which isn't used.", "coverage": "1 S atom in the cell, or 1.5 on each nm²", "method": "Plane-wave PAW DFT in VASP 6.6.1, with its usual datasets at 450 eV. rev-vdW-DF2 made the structures, from the proposals of the learned potential PET-MAD. RPBE, BEEF-vdW and r²SCAN+rVV10 are single points on those, with all lengths scaled to each one's own lattice. The face is an ideal one, in a small cell with no other defect, and energies are electronic unless they say otherwise. The slab is Al30Ti24, 11.2 Å thick with its lowest 18 atoms held, in a cell of 0.68 nm² by 24.7 Å. Its k-mesh is 3×3 for structures and 4×4 shifted for energies, which are extrapolated from a Gaussian smearing of 0.2 eV, and have a dipole correction. The slab's runs have no spin, and each state was tested for a magnet from one start in rev-vdW-DF2. Against rev-vdW-DF2's, lengths are +1.2% in RPBE, +0.4% in BEEF-vdW, +0.0% in r²SCAN+rVV10. A depth is measured from the surface that a ball of radius 4 Å traces as it rolls over the film's nuclei. An atom is on the face where that is negative, shallow down to 2.15 Å, and deep from there to 5 Å.", "search": "PET-MAD relaxed 114 starts of the atom, on the face and under it, and found 6 minima that leave the other atoms on their sites. DFT relaxed the lowest few of each zone. A zone's state is the lowest that ended there. Any structure in which whole planes of the film had slid was set aside, even if lower, since these values are for the unfaulted film. PET-MAD then tried 19 bands between near minima, and 48 pushes of the atom. A top is the highest saddle that DFT converged on the lowest route that was found between two states, and was followed down on both sides. A route may begin at any site on the face whose depth is less than −0.8 Å, since moves along the face are taken to be easier. A lower state or route may exist, and a hop this near the face needn't have the bulk's barrier.", "known_errors": ["Our check against measurements, mostly quoted ones, had only lone atoms in pure metals, with no halogen and only two on a lattice site. It added the interstitials' zero-point energies. For the deepest H's energy against the enthalpy of solution in the bulk, in 14 cases (H), rev-vdW-DF2 was off by a mean 0.11 eV (24% of their mean size), and by 21% in the changes between them, which met our mark. The first figure is 42% in RPBE, 52% in BEEF-vdW and 23% in r²SCAN+rVV10. For the face's state against the deepest, beside the enthalpy of segregation, in 15 cases (C, S, Si and H), rev-vdW-DF2 was off by a mean 0.29 eV (23% of their mean size), and by 56% in the changes between them, which missed our mark. The first figure is 25% in RPBE, 25% in BEEF-vdW and 30% in r²SCAN+rVV10. Those on a lattice site were off by 0.70 eV (50%) and 0.75 eV (79%), against measurements that we had marked beforehand as weak.", "For the barriers against measured ones, most of which are of diffusion in the bulk and were set beside the inner hop's, in 15 cases (C, H, N and O), rev-vdW-DF2 was off by a mean 0.24 eV (18% of their mean size), and by 34% in the changes between them, which missed our mark. The first figure is 17% in RPBE, 19% in BEEF-vdW and 19% in r²SCAN+rVV10.", "In random samples, the differences between a case's states and tops moved by a mean 0.01 eV (1% of their mean size) and at most 0.10 eV, in 174 cases, with two more k-points each way in rev-vdW-DF2. Lone atoms' formation energies then moved by a mean 0.01 eV (1% of their mean size) and at most 0.14 eV, in 171 cases. The Bader charges' grid wasn't tested.", "Our DFT code, a second code with its own datasets, differed on the energies between states and tops by a mean 0.02 eV (1% of their mean size) and at most 0.14 eV, in 122 cases, and in r²SCAN+rVV10 by a mean 0.02 eV (1% of their mean size) and at most 0.15 eV, in 122 cases. It didn't repeat the formation energies.", "On lattice sites, a larger slab moved those differences in rev-vdW-DF2 by a mean 0.11 eV (13% of their mean size) and at most 0.53 eV, in 18 cases, and the formation energies by a mean 0.09 eV (5% of their mean size) and at most 0.59 eV, in 20 cases.", "Between the atoms, a larger slab moved those differences in rev-vdW-DF2 by a mean 0.08 eV (4% of their mean size) and at most 0.37 eV, in 9 cases, and the formation energies by a mean 0.05 eV (4% of their mean size) and at most 0.20 eV, in 9 cases.", "With three times the starts, on the same potential, 1 of 119 states and 1 of 15 tops were new or over 0.05 eV lower."], "states": {"on the face": {"formation_energy_eV": {"from": "H2S less H2, in the gas", "rev-vdW-DF2": -2.3, "RPBE": -1.8, "BEEF-vdW": -2.12, "r²SCAN+rVV10": -2.28, "range": "0.50 eV, 24% of their mean size", "signs": "agree"}, "in_rev-vdW-DF2": {"depth_Å": -1.39, "height_over_the_clean_face's_outermost_atoms_Å": 0.83, "nearest_neighbours_Å": {"Al": [2.35, 2.35], "Ti": [2.53, 2.53]}, "bader_charge_e": -1.47, "largest_move_of_a_film_atom_Å": 0.23, "strain_energy_of_the_film_without_its_guests_on_the_structures_mesh_eV": 0.23, "wavenumbers_cm-1": "133 243 257", "it_and_its_neighbours_Å": "S 0.00 0.00 0.83; Al 2.12 0.73 0.10; Al -2.12 -0.73 0.10; Ti -0.45 1.33 -1.27; Ti 0.45 -1.33 -1.27"}}, "shallow": {"formation_energy_eV": {"from": "H2S less H2, in the gas", "rev-vdW-DF2": -0.11, "RPBE": 0.52, "BEEF-vdW": 0.32, "r²SCAN+rVV10": 0.13, "range": "0.63 eV, 233% of their mean size", "signs": "differ"}, "energy_over_that_on_the_face_eV": {"rev-vdW-DF2": 2.19, "RPBE": 2.32, "BEEF-vdW": 2.43, "r²SCAN+rVV10": 2.41, "range": "0.24 eV, 10% of their mean size", "signs": "agree"}, "in_rev-vdW-DF2": {"depth_Å": 1.83, "height_over_the_clean_face's_outermost_atoms_Å": -2.43, "nearest_neighbours_Å": {"Ti": [2.28, 2.28, 2.31, 2.31], "Al": [2.31, 2.31]}, "bader_charge_e": -1.95, "largest_move_of_a_film_atom_Å": 0.58, "strain_energy_of_the_film_without_its_guests_on_the_structures_mesh_eV": 1.86, "wavenumbers_cm-1": "307 387 429", "it_and_its_neighbours_Å": "S 0.00 0.00 -2.43; Ti -0.52 1.46 -0.76; Ti 0.51 -1.46 -0.76; Ti 0.48 -1.40 -4.20; Ti -0.48 1.40 -4.20; Al 2.16 0.74 -2.73; Al -2.16 -0.75 -2.73"}}, "deep": {"formation_energy_eV": {"from": "H2S less H2, in the gas", "rev-vdW-DF2": 0.49, "RPBE": 1.11, "BEEF-vdW": 0.94, "r²SCAN+rVV10": 0.76, "range": "0.62 eV, 75% of their mean size", "signs": "agree"}, "energy_over_that_on_the_face_eV": {"rev-vdW-DF2": 2.79, "RPBE": 2.91, "BEEF-vdW": 3.05, "r²SCAN+rVV10": 3.04, "range": "0.26 eV, 9% of their mean size", "signs": "agree"}, "in_rev-vdW-DF2": {"depth_Å": 4.89, "height_over_the_clean_face's_outermost_atoms_Å": -5.41, "nearest_neighbours_Å": {"Ti": [2.24, 2.24, 2.25, 2.25], "Al": [2.3, 2.31]}, "bader_charge_e": -1.99, "largest_move_of_a_film_atom_Å": 0.39, "strain_energy_of_the_film_without_its_guests_on_the_structures_mesh_eV": 1.98, "wavenumbers_cm-1": "303 438 453", "it_and_its_neighbours_Å": "S 0.00 0.00 -5.41; Ti -0.51 1.49 -3.81; Ti 0.51 -1.49 -3.81; Ti -0.50 1.47 -7.03; Ti 0.51 -1.47 -7.03; Al -2.18 -0.75 -5.45; Al 2.18 0.75 -5.45"}}}, "barriers": {"rates": "By transition-state theory for one atom, at kT/h over the highest in free energy of the top and the two states, with no tunnelling or count of equivalent paths. Only that atom vibrates, harmonically and as in rev-vdW-DF2, with modes under 50 cm⁻¹ raised to that. At a top it has the two modes across its own motion.", "°C": [200, 300, 400], "from the face to the shallow state": {"route": "PET-MAD's route has 2 saddles, of which DFT tried the highest 2. DFT tried the tops of 3 routes.", "inward": {"barrier_eV": {"rev-vdW-DF2": 2.98, "RPBE": 3.05, "BEEF-vdW": 3.11, "r²SCAN+rVV10": 3.39, "range": "0.41 eV, 13% of their mean size"}, "rev-vdW-DF2_zero_point_change_to_the_top_eV": 0.0, "rev-vdW-DF2_prefactor_at_300_°C_per_s": "2.7e+12", "log10_rate_constant_per_s": {"rev-vdW-DF2": [-19.3, -13.8, -9.9], "RPBE": [-20.1, -14.4, -10.4], "BEEF-vdW": [-20.7, -14.9, -10.9], "r²SCAN+rVV10": [-23.7, -17.4, -13.0], "range": [4.4, 3.6, 3.1]}}, "outward": {"barrier_eV": {"rev-vdW-DF2": 0.79, "RPBE": 0.74, "BEEF-vdW": 0.68, "r²SCAN+rVV10": 0.99, "range": "0.31 eV, 39% of their mean size"}, "rev-vdW-DF2_zero_point_change_to_the_top_eV": -0.03, "rev-vdW-DF2_prefactor_at_300_°C_per_s": "9.6e+12", "log10_rate_constant_per_s": {"rev-vdW-DF2": [4.9, 6.3, 7.3], "RPBE": [5.4, 6.8, 7.7], "BEEF-vdW": [6.1, 7.3, 8.2], "r²SCAN+rVV10": [2.7, 4.6, 5.9], "range": [3.4, 2.7, 2.3]}}, "top_in_rev-vdW-DF2": {"depth_Å": 0.3, "height_over_the_clean_face's_outermost_atoms_Å": -0.6, "nearest_neighbours_Å": {"Ti": [2.22, 2.34], "Al": [2.46, 2.48]}, "bader_charge_e": -1.52, "largest_move_of_a_film_atom_Å": 2.53, "strain_energy_of_the_film_without_its_guests_on_the_structures_mesh_eV": 3.39, "wavenumbers_cm-1": "242 366", "it_and_its_neighbours_Å": "S 0.00 0.00 -0.60; Ti 0.42 -1.40 1.07; Ti -0.74 2.07 -1.40; Al 1.89 1.38 0.15; Al -2.36 -0.12 0.14"}, "minima_on_its_two_sides_in_rev-vdW-DF2": {"outer": {"is": "on the face", "depth_Å": -1.38, "eV_against_the_top_on_the_structures_mesh": -2.94}, "inner": {"is": "with one of the film's atoms moved by over 1.5 Å", "depth_Å": 1.7, "eV_against_the_top_on_the_structures_mesh": -0.81}}}, "from the shallow state to the deep state": {"route": "PET-MAD's route has 3 saddles, of which DFT tried the highest 3.", "inward": {"barrier_eV": {"rev-vdW-DF2": 2.32, "RPBE": 2.29, "BEEF-vdW": 2.3, "r²SCAN+rVV10": 2.49, "range": "0.20 eV, 9% of their mean size"}, "rev-vdW-DF2_zero_point_change_to_the_top_eV": -0.02, "rev-vdW-DF2_prefactor_at_300_°C_per_s": "8.2e+12", "log10_rate_constant_per_s": {"rev-vdW-DF2": [-11.6, -7.3, -4.3], "RPBE": [-11.3, -7.0, -4.0], "BEEF-vdW": [-11.4, -7.1, -4.1], "r²SCAN+rVV10": [-13.4, -8.8, -5.5], "range": [2.1, 1.8, 1.5]}}, "outward": {"barrier_eV": {"rev-vdW-DF2": 1.73, "RPBE": 1.7, "BEEF-vdW": 1.68, "r²SCAN+rVV10": 1.86, "range": "0.18 eV, 10% of their mean size"}, "rev-vdW-DF2_zero_point_change_to_the_top_eV": -0.03, "rev-vdW-DF2_prefactor_at_300_°C_per_s": "9.0e+12", "log10_rate_constant_per_s": {"rev-vdW-DF2": [-5.2, -2.0, 0.3], "RPBE": [-4.9, -1.7, 0.5], "BEEF-vdW": [-4.7, -1.6, 0.6], "r²SCAN+rVV10": [-6.6, -3.2, -0.8], "range": [1.9, 1.6, 1.4]}}, "top_in_rev-vdW-DF2": {"depth_Å": 4.24, "height_over_the_clean_face's_outermost_atoms_Å": -4.72, "nearest_neighbours_Å": {"Al": [2.1, 2.53, 2.54], "Ti": [2.15, 2.42, 2.43]}, "bader_charge_e": -1.86, "largest_move_of_a_film_atom_Å": 0.85, "strain_energy_of_the_film_without_its_guests_on_the_structures_mesh_eV": 2.96, "wavenumbers_cm-1": "230 519", "it_and_its_neighbours_Å": "S 0.00 0.00 -4.72; Al 1.70 -0.51 -5.84; Ti -1.82 0.46 -3.67; Ti -0.39 -2.29 -4.04; Ti -1.21 0.26 -6.81; Al 1.05 -0.31 -2.44; Al 0.21 2.41 -5.50"}, "minima_on_its_two_sides_in_rev-vdW-DF2": {"outer": {"is": "deep", "depth_Å": 4.16, "eV_against_the_top_on_the_structures_mesh": -0.44}, "inner": {"is": "deep", "depth_Å": 4.89, "eV_against_the_top_on_the_structures_mesh": -1.72}}}}, "doubts": ["Some of these results are doubtful; see the notes after them."], "notes_on_the_results": {"doubts": ["The shallow state isn't the lowest that was found. A structure with one of the film's atoms moved by over 1.5 Å lies 0.06 eV lower, in rev-vdW-DF2 on the structures' mesh, and such structures weren't sought for themselves.", "The deep state isn't the lowest that was found. A structure with one of the film's atoms moved by over 1.5 Å lies 0.59 eV lower, in rev-vdW-DF2 on the structures' mesh, and such structures weren't sought for themselves."]}, "run_times": ["rev-vdW-DF2 single points on a crystal at several volumes in VASP (2 atoms): 267 s on 16 vCPUs (Intel Xeon).", "RPBE single points on a crystal at several volumes in VASP (2 atoms): 44 s on 16 vCPUs (AMD EPYC).", "BEEF-vdW single points on a crystal at several volumes in VASP (2 atoms): 256 s on 16 vCPUs (Intel Xeon).", "r²SCAN+rVV10 single points on a crystal at several volumes in VASP (2 atoms): 143 s on 16 vCPUs (AMD EPYC).", "a search with the learned potential PET-MAD, 6 runs (54 to 55 atoms): 21 to 1,676 s each on 16 vCPUs (AMD EPYC).", "rev-vdW-DF2 relaxation of a slab in VASP, with the learned potential PET-MAD choosing the steps, 8 runs (54 to 55 atoms): 449 to 3,920 s each on 16 vCPUs (AMD EPYC, Intel Xeon).", "rev-vdW-DF2 single point on a slab in VASP, with Bader's charges by critic2, 6 runs (54 to 55 atoms): 516 to 706 s each on 16 vCPUs (AMD EPYC, Intel Xeon).", "RPBE, BEEF-vdW and r²SCAN+rVV10 single points on a slab in VASP, 6 runs (54 to 55 atoms): 2,249 to 3,550 s each on 16 vCPUs (AMD EPYC, Intel Xeon).", "rev-vdW-DF2 test for spin in VASP (54 atoms): 1,442 s on 16 vCPUs (AMD EPYC).", "rev-vdW-DF2 test for spin, force constants of a guest, and single point without it in VASP, 5 runs (55 atoms): 2,445 to 2,691 s each on 16 vCPUs (AMD EPYC, Intel Xeon).", "rev-vdW-DF2 search for a saddle in VASP, with the learned potential PET-MAD choosing the steps, 7 runs (55 atoms): 1,277 to 2,250 s each on 16 vCPUs (AMD EPYC, Intel Xeon).", "rev-vdW-DF2 relaxations from a saddle's two sides in VASP, with the learned potential PET-MAD choosing the steps, 2 runs (55 atoms): 3,472 to 5,558 s each on 16 vCPUs (AMD EPYC).", "rev-vdW-DF2 band between two minima in VASP, with the learned potential PET-MAD choosing the steps (55 atoms): 20,443 s on 32 vCPUs (AMD EPYC).", "rev-vdW-DF2 relaxation of a molecule, and its single points in four functionals, in VASP, 2 runs (2 to 3 atoms): 132 to 206 s each on 16 vCPUs (AMD EPYC)."]}